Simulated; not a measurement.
{"formula": "C13H14N2O5S", "space_group": "P-1", "property": "effective masses", "method": {"name": "r²SCAN+rVV10 without spin–orbit coupling or phonons, as the bare bands' conductivity masses, averaged over each edge's carriers at 300 K", "program": "The DFT code and BoltzTraP2 26.3.1"}, "notes": ["A carrier's mass is the harmonic mean over directions.", "The distance to the next band is the least at one k-point, among the states within 0.1 eV of the edge.", "A density-of-states mass gives the effective density of states at 300 K, and can lie under the conductivity mass where a band isn't parabolic.", "Values are capped at 50 mₑ. A heavier mass is only rough, and the interpolation's noise can make it far too light.", "Coordinates of k are in the reciprocal axes of the conventional cell.", "The remaining notes are on the crystal's structure and ground state.", "In a crystal of molecules, the gap in r²SCAN+rVV10 was typically 35 to 45% narrower than by G₀W₀ in our tests."], "structure": {"cell": {"a": 7.291, "b": 8.841, "c": 11.132, "alpha": 92.5, "beta": 107.89, "gamma": 97.27}, "sites": [["C", "2i", 0.0641, 0.3013, 0.4451], ["C", "2i", 0.1595, 0.7792, 0.1709], ["C", "2i", 0.1714, 0.7098, 0.0614], ["C", "2i", 0.1917, 0.9399, 0.1933], ["C", "2i", 0.1965, 0.0199, 0.3071], ["C", "2i", 0.2158, 0.7994, 0.9695], ["C", "2i", 0.232, 0.0261, 0.0989], ["C", "2i", 0.238, 0.1755, 0.3231], ["C", "2i", 0.2446, 0.9591, 0.9879], ["C", "2i", 0.2604, 0.2632, 0.2213], ["C", "2i", 0.3192, 0.2973, 0.7177], ["C", "2i", 0.3529, 0.3833, 0.8432], ["C", "2i", 0.4203, 0.3046, 0.5263], ["H", "2i", 0.0258, 0.7967, 0.5355], ["H", "2i", -0.0104, 0.3406, 0.3537], ["H", "2i", 0.093, 0.3933, 0.5194], ["H", "2i", 0.1305, 0.7113, 0.2435], ["H", "2i", 0.151, 0.5862, 0.0451], ["H", "2i", 0.1718, 0.956, 0.3831], ["H", "2i", 0.2743, 0.8014, 0.8118], ["H", "2i", 0.2305, 0.4464, 0.8352], ["H", "2i", 0.2989, 1.003, 0.7014], ["H", "2i", 0.2761, 0.0295, 0.9175], ["H", "2i", 0.3544, 0.303, 0.9149], ["H", "2i", 0.3778, 0.8592, 0.6568], ["H", "2i", 0.4857, 0.466, 0.8717], ["H", "2i", 0.4646, 0.5509, 0.3118], ["O", "2i", 0.2067, 0.1764, 0.682], ["O", "2i", 0.2286, 0.7263, 0.8656], ["O", "2i", 0.2594, 0.1821, 0.1135], ["O", "2i", 0.2779, 0.4024, 0.2213], ["O", "2i", 0.3598, 0.9133, 0.7301], ["N", "2i", 0.2476, 0.2579, 0.4385], ["N", "2i", 0.4203, 0.3653, 0.6438], ["S", "2i", 0.3643, 0.7001, 0.4977]], "relaxed_in": "r²SCAN+rVV10", "starting_structure": "a measured one from the Crystallography Open Database"}, "values": {"electron_mass_mₑ": 17, "electron_masses_by_direction_mₑ": {"at 14° from [101]": 6.7, "at 8° from b": 42, "at 23° from a": "over 50"}, "electron_density_of_states_mass_mₑ": 12, "effective_density_of_conduction_states_at_300_K_per_cm3": 9.8e+20, "conduction_bottom_at": "zone-boundary point k = (0.5, 0, −0.5)", "distance_to_the_next_conduction_band_eV": 0.01, "hole_mass_mₑ": 8.6, "hole_masses_by_direction_mₑ": {"at 20° from the normal to the ab plane": 3.5, "at 20° from a": 21, "at 4° from the normal to the ac plane": "over 50"}, "hole_density_of_states_mass_mₑ": 7.6, "effective_density_of_valence_states_at_300_K_per_cm3": 5.2e+20, "valence_top_at": "zone-boundary point k = (−0.5, 0.5, 0.5)", "distance_to_the_next_valence_band_eV": 0.07}, "ground_state": {"method": "r²SCAN+rVV10", "program": "dft", "energy_above_hull_meV_per_atom": 199, "magnetic_order": "none"}, "notes_on_the_results": {"notes": ["Electrons, whose edge lies at the zone-boundary point k = (0.5, 0, −0.5): 6.67 mₑ at 14° from [101], 41.8 at 8° from b and 130 at 23° from a, with a harmonic mean of 16.5. Their density-of-states mass, with all bands and valleys, is 11.5 mₑ. At the edge's own wavevector, the next band lies 0.18 eV higher. Among the states within 0.1 eV of the edge, that vertical distance falls to about 0.01 eV.", "Holes, whose edge lies at the zone-boundary point k = (−0.5, 0.5, 0.5): 3.51 mₑ at 20° from the normal to the ab plane, 20.6 at 20° from a and 59 at 4° from the normal to the ac plane, with a harmonic mean of 8.55. Their density-of-states mass, with all bands and valleys, is 7.57 mₑ. At the edge's own wavevector, the next band lies 0.28 eV lower. Among the states within 0.1 eV of the edge, that vertical distance falls to about 0.07 eV.", "The remaining notes are on the crystal's structure and ground state.", "Its volume ends 7% smaller than in the measured structure from which it began. The calculation leaves out thermal and zero-point expansion."], "on_the_method": {"known_error": "We have no test on crystals of molecules or on bands as narrow as its electrons' and holes', whose masses depend strongly on the functional, and whose real carriers often hop as small polarons."}}, "run_times": {"this_property": ["r²SCAN+rVV10 single point with band energies, 4 runs (70 atoms, 18 k-points): from 21 s (bands at 46 k-points) to 86 s (bands at 320 k-points) on 16 vCPUs (Intel Xeon), summing to 4.5 min.", "BoltzTraP2, band interpolation and Boltzmann transport (70 atoms, 7 bands, 307 irreducible k-points): 3 s on 4 vCPUs (AMD EPYC).", "Together these used 71 vCPU-minutes."]}}